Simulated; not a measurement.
{"formula": "SrCdGa3", "space_group": "I-4m2", "property": "Bader charges", "method": {"name": "r²SCAN, with Bader's analysis of the density", "program": "our DFT code", "known_error": "In our tests on over 100 crystals, our DFT code's and VASP's mean charges of an element differed by 0.01 e in the median, and by about 0.3 e at most, in perchlorates, where our DFT code's match a calculation with all the electrons."}, "notes": ["Sites are numbered by element in the order of the structure's list, and are given only where an element's atoms differ by 0.05 e or more.", "A Bader charge is not an oxidation state: in a salt it's usually smaller, and in an alloy it also counts how the atoms share the space.", "Our own script averages the atoms' charges, and gives any maximum of the density on a bond between two like atoms of a non-metal or metalloid to those atoms.", "Electrons between the atoms, as in an electride, count as an atom's unless the density has a maximum there."], "values": {"mean_charges_e": {"Sr": 1.37, "Cd": -0.18, "Ga": -0.4}, "charges_of_unlike_sites_e": {"Ga1": -0.24, "Ga2": -0.48}, "mean_basin_volumes_Å3": {"Sr": 19.8, "Cd": 23.2, "Ga": 22.5}}, "structure": {"cell": {"a": 4.437, "c": 11.227}, "sites": [["Sr", "2a", 0, 0, 0], ["Cd", "2c", 0, 0.5, 0.25], ["Ga", "2d", 0, 0.5, 0.75], ["Ga", "4e", 0, 0, 0.3883]], "relaxed_in": "r²SCAN", "starting_structure": "a calculated one from the Alexandria database"}, "ground_state": {"method": "r²SCAN", "program": "our DFT code", "energy_above_hull_meV_per_atom": 13, "magnetic_order": "none"}, "run_times": {"this_property": ["Our DFT code, r²SCAN single point with Bader charges (5 atoms, 864 k-points): 28 s on 4 vCPUs (Intel Xeon)."]}}